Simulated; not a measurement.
{"formula": "LiTl3Ce2S6", "space_group": "C2/m", "property": "refractive index and optical absorption", "method": {"name": "r²SCAN+rVV10 by independent particles, moved to HSE06's gap, without excitons, local fields, phonons or spin–orbit coupling", "program": "dft", "known_error": "In our tests on 54 crystals with direct gaps over 1.2 eV, it missed the refractive index measured below the gap by 3% on average, while Abbe numbers were about a quarter too high, and absorption near the edge was often only half the measured."}, "notes": ["If p, d or f levels of Tl form a band edge, spin–orbit coupling mixes them, which can brighten a weak or forbidden transition, though not one that parity forbids. r²SCAN+rVV10 misplaces the f levels of Ce, so the transitions from or to them are unreliable.", "The onsets share the error of HSE06's gap. In our three tests on gaps that end in an empty f level, HSE06 without spin–orbit coupling lay 0 to 1.1 eV above the measured optical gap.", "Coordinates of k are in the reciprocal axes of the conventional cell.", "The remaining notes are on the crystal's structure and ground state.", "r²SCAN leaves the 4f electron of trivalent Ce at the Fermi level, which can make an insulator a metal. A partly filled 4f shell has several states in r²SCAN, and a calculation can end in one that is up to 0.1 eV per atom above the lowest.", "Without spin–orbit coupling, a narrow gap in r²SCAN+rVV10 of a compound of Sb, Te, Hg or Tl can be too wide as well as too narrow."], "caution": "Some of these results are doubtful; see the notes after them.", "values": {"refractive_index_at_long_wavelengths": 2.81, "electronic_permittivity": 7.87, "refractive_index_at_589_nm": 3.42, "refractive_index_at_589_nm_by_polarisation": {"along b": 3.41, "at 9° from a": 3.41, "nearly perpendicular to the ab plane": 3.45}, "birefringence_at_long_wavelengths": 0.059, "birefringence_at_589_nm": 0.043, "abbe_number": null, "onset_of_direct_absorption_at_1_per_μm_eV": 1.86, "onset_above_band_gap_eV": 0.35, "onset_of_direct_absorption_at_10_per_μm_eV": 2.31, "direct_absorption_at_589_nm_per_μm": 5.2, "efficiency_of_an_ideal_solar_cell_0.5_μm_thick_by_direct_absorption_percent": 21.4}, "structure": {"cell": {"a": 6.949, "b": 12.076, "c": 7.702, "beta": 107.17}, "sites": [["Li", "2a", 0, 0, 0], ["Tl", "2d", 0, 0.5, 0.5], ["Tl", "4h", 0, 0.1602, 0.5], ["Ce", "4g", 0, 0.333, 0], ["S", "4i", 0.2755, 0, 0.8056], ["S", "8j", 0.2409, 0.1734, 0.2054]], "relaxed_in": "r²SCAN+rVV10", "starting_structure": "a calculated one from the Alexandria database"}, "ground_state": {"method": "r²SCAN+rVV10", "program": "dft", "energy_above_hull_meV_per_atom": 30, "magnetic_order": "none"}, "notes_on_the_results": {"notes": ["Every transition is moved up by 0.64 eV, which makes the least direct gap 1.51 eV, as in HSE06. That is also its band gap.", "The transition across r²SCAN+rVV10's least direct gap, at the zone-boundary point k = (0, 0, 0.5), is forbidden or nearly so: its Kane energy 2|p|²/m is under 0.01 eV. The first transition at that point whose mean Kane energy is 1 eV or more lies 2.89 eV higher.", "Direct absorption that is under 1 per μm, but can still matter in a thick piece, begins at the least direct gap of 1.51 eV.", "The polarisations' onsets lie close together: their spread, from where one reaches 1 per μm to where all do, is 0.03 eV.", "Up to 9 eV, the mean ε₂, smoothed by 0.1 eV, has peaks of 7.8 at 2.7 eV, 10 at 5.7 eV and 3.0 at 8.5 eV.", "Light of 589 nm lies above the direct gap, so the index there is the real part of a complex one, which we haven't tested and which can change fast with the wavelength. The mean index rises by 0.3333 from 656 to 486 nm, for an Abbe number of 7.3, which doesn't count, since the crystal absorbs at or near those wavelengths.", "Sunlight (AM1.5G) offers 28.6 mA/cm² above the band gap of 1.51 eV, of which a film 500 nm thick on a mirror, with no reflection at its front, absorbs 19.3. With only the radiative loss of a perfect absorber with that gap, a film's efficiency would be 21.4%.", "Spin–orbit coupling, which is left out, narrows the least direct gap by 0.11 eV, and may move the onsets by as much.", "The remaining notes are on the crystal's structure and ground state.", "Its Ce comes out tetravalent, with no moment, which is doubtful in a compound without N, O, F or Cl: in our tests Ce was trivalent in all 30 such compounds that had a gap and a measured structure, though most of their formulas ask for that. So the real crystal, if it exists, may have moments on Ce, and then a narrower gap or none, whatever the method's usual error."]}, "run_times": {"this_property": ["HSE06 single point with band energies (12 atoms, 48 k-points, bands at 5 k-points): 3.0 min on 16 vCPUs (Intel Xeon).", "r²SCAN+rVV10 single point with independent-particle optics (12 atoms, 108 k-points, 132 bands, k·p interpolation between the k-points): 15 s on 16 vCPUs (AMD EPYC).", "r²SCAN+rVV10 single point with independent-particle optics (12 atoms, 108 k-points, 1 k-point for the optics, 43 empty bands): 11 s on 16 vCPUs (AMD EPYC).", "Together these used 55 vCPU-minutes."]}}